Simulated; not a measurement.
{"formula": "RbBiMgTe3", "space_group": "P2_1/m", "property": "orbital make-up of the electronic states", "method": {"name": "r²SCAN+rVV10, with Löwdin's projections of the states", "program": "our DFT code", "known_error": "In our tests on 61 crystals, our DFT code and VASP agreed within 0.05 eV on a centre and 1 point on a share nine times in ten, but another choice of orbitals often changes a share by 10 to 60% of itself, and typically moves a centre by 0.1 eV, or by 0.3 for an early metal's d and 0.7 for a metal's p."}, "notes": ["Our DFT code projects the states on free atoms' orbitals, made orthogonal by Löwdin's method, and our own script averages over energy, so counts and shares are approximate.", "A shell's centre is the mean energy of the middle 80% of its filled states, over all its element's atoms, and its marks are the means around their 10% and 90% points. Its count includes its share of the bonds, so a formally empty shell has one too.", "Energies are from the valence-band top, and states are counted down to −17 eV. A shell may have gaps between its marks, so its centre is a mean and needn't be a level. Weight in a distant band can pull a mark far out, and the centre too.", "The shares of the highest filled and the lowest empty state are means over any states that are degenerate with them. Those within 0.3 eV can differ, since a flatter band nearby can outweigh that state.", "The rest of the states lies in shells that aren't named, such as most elements' outer s, or in no orbital, as between the atoms. Most metals' empty p shells aren't projected on, so their neighbours' counts and shares take in part of that weight.", "These states are calculated without spin–orbit coupling, which would split Bi 6p, Rb 4p and Te 5p.", "The remaining notes are on the crystal's structure and ground state.", "Without spin–orbit coupling, the gap in r²SCAN+rVV10 of a compound of Pb, Bi or Po can be far wider than the real one, as it is in PbTe and Bi₂Te₃.", "With spin–orbit coupling a gap in r²SCAN+rVV10 is usually too narrow, so it needn't be nearer the real one than the gap without."], "structure": {"cell": {"a": 9.887, "b": 4.551, "c": 10.591, "beta": 107.21}, "sites": [["Rb", "2e", 0.2067, 0.25, 0.245], ["Bi", "2e", 0.6699, 0.25, 0.1249], ["Mg", "2e", 0.0866, 0.25, 0.6118], ["Te", "2e", 0.1117, 0.25, 0.8794], ["Te", "2e", 0.5377, 0.25, 0.8346], ["Te", "2e", 0.7931, 0.25, 0.468]], "relaxed_in": "r²SCAN+rVV10", "starting_structure": "a calculated one from the Alexandria database"}, "values": {"filled_shells": {"Rb 4p": {"electrons_per_atom": 6.0, "centre_eV": -10.95, "lower_mark_eV": -11.1, "upper_mark_eV": -10.7}, "Bi 6s": {"electrons_per_atom": 2.0, "centre_eV": -10.22, "lower_mark_eV": -12.2, "upper_mark_eV": -3.9}, "Bi 6p": {"electrons_per_atom": 2.5, "centre_eV": null, "lower_mark_eV": null, "upper_mark_eV": -1.5}, "Te 5s": {"electrons_per_atom": 1.9, "centre_eV": -10.04, "lower_mark_eV": -11.4, "upper_mark_eV": -7.8}, "Te 5p": {"electrons_per_atom": 4.8, "centre_eV": -1.5, "lower_mark_eV": -3.3, "upper_mark_eV": -0.4}}, "shares_within_0.3_eV_of_the_valence_band_top_percent": {"Te 5p": 89, "Bi 6s": 7, "Bi 6p": 1, "the rest": 3}, "shares_within_0.3_eV_of_the_conduction_band_bottom_percent": {"Bi 6p": 58, "Te 5p": 22, "Te 5s": 10, "the rest": 11}, "shares_of_the_highest_filled_state_percent": {"Te 5p": 88, "Bi 6s": 8, "Bi 6p": 1, "the rest": 3}, "shares_of_the_lowest_empty_state_percent": {"Bi 6p": 62, "Te 5p": 15, "Te 5s": 12, "the rest": 12}}, "ground_state": {"method": "r²SCAN+rVV10", "program": "our DFT code", "energy_above_hull_meV_per_atom": 7, "magnetic_order": "none"}, "notes_on_the_results": {"notes": ["Part of Bi 6p lies far down, among the s bands, which pull its lower mark down to −8.3 eV, and can pull its centre too, which comes out at −3.09 eV, so neither is given as a value.", "The highest energy at which Rb 4p holds most of the states is −10.84 eV, and the next band begins 0.30 eV above that."]}, "run_times": {"this_property": ["Our DFT code, r²SCAN+rVV10 single point with density of states (12 atoms, 54 k-points, 432-point k-mesh for the density of states): 27 s on 16 vCPUs (AMD EPYC)."]}}